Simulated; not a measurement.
{"formula": "Mg2Nb2O7", "space_group": "C2/m", "property": "phonon spectrum", "method": {"name": "harmonic phonons by finite displacements in r²SCAN", "program": "Our DFT code for the forces and phonopy 4.13 for the interpolation, with our own scripts for the force constants and sums", "known_error": "In our tests of r²SCAN, 11 of 136 crystals with a measured structure had an imaginary mode, and in 7 crystals whose lowest mode was at 20i to 73i cm⁻¹, VASP's lay within 9 cm⁻¹ of it."}, "notes": ["The force constants are from frozen waves at 6 distinct wavevectors, on a superlattice that is at least 10 Å across.", "The LO–TO splitting is from Born charges and ε∞ found by perturbation theory in our DFT code with r²SCAN.", "The optical frequencies at Γ are without the shift of the longitudinal modes.", "The zone's boundary is listed only where a wave doubles the cell.", "The dispersion's lines are in the reciprocal axes of the conventional cell, and run from Γ up to the wave that doubles the primitive cell. A point with * is interpolated, which is least sure for the lowest branches, and can make a real mode imaginary. At ζ = 0 the longitudinal modes have their shift for that direction.", "A negative frequency is an imaginary one.", "Wavevectors q are in the reciprocal axes of the conventional cell. After ≡ comes the shortest equivalent one.", "The remaining notes are on the crystal's structure and ground state.", "In a wide-gap oxide of Ti, V, Nb, Ta, Mo or W, the gap in r²SCAN is typically 0 to 15% below the measured edge of absorption, by our tests."], "caution": "Some of these results are doubtful; see the notes after them.", "structure": {"cell": {"a": 6.596, "b": 8.725, "c": 5.274, "beta": 102.08}, "sites": [["Mg", "4g", 0, 0.3156, 0], ["Nb", "4i", 0.2536, 0, 0.3903], ["O", "2c", 0, 0, 0.5], ["O", "4i", 0.4394, 0, 0.7283], ["O", "8j", 0.2218, 0.1759, 0.1985]], "relaxed_in": "r²SCAN", "starting_structure": "a calculated one from the Alexandria database"}, "values": {"has_imaginary_modes": true, "most_imaginary_frequency_cm-1": -48, "most_imaginary_at": "q = (0, 0, 1/2)", "highest_frequency_cm-1": 1010, "optical_frequencies_at_gamma_cm-1": [6, 32, 133, 148, 175, 190, 207, 210, 235, 255, 257, 260, 299, 320, 332, 341, 351, 376, 382, 386, 419, 454, 461, 603, 688, 729, 739, 835, 884, 923], "highest_longitudinal_frequency_at_gamma_cm-1": 1010, "frequencies_at_zone_boundary_cm-1": {"q = (0, 0, 1/2)": [-48, 58, 60, 79, 146, 156, 162, 171, 191, 207, 222, 226, 236, 269, 290, 316, 319, 337, 340, 342, 358, 398, 405, 425, 456, 466, 625, 665, 757, 820, 859, 874, 935], "q = (1/2, 1/2, 0)": [8, 65, 66, 104, 120, 128, 137, 181, 183, 206, 229, 262, 271, 277, 291, 296, 305, 312, 338, 363, 378, 390, 395, 404, 447, 477, 667, 686, 724, 806, 861, 872, 990], "q = (1/2, 1/2, 1/2)": [39, 75, 76, 102, 119, 143, 171, 176, 200, 214, 236, 243, 252, 257, 271, 292, 323, 329, 339, 344, 385, 399, 417, 421, 449, 462, 614, 707, 742, 809, 826, 886, 969], "q = (1, 0, 1/2) ≡ (0, 1, 1/2)": [44, 85, 110, 113, 118, 130, 136, 174, 178, 194, 215, 256, 266, 278, 282, 304, 310, 318, 342, 352, 377, 383, 402, 409, 443, 492, 629, 681, 730, 759, 872, 898, 927], "q = (1, 0, 0) ≡ (0, 1, 0)": [82, 100, 106, 107, 136, 142, 153, 160, 176, 222, 226, 238, 256, 272, 273, 298, 302, 324, 341, 352, 353, 390, 405, 426, 452, 460, 603, 698, 736, 787, 881, 898, 935]}, "dispersion_cm-1": {"(ζ, 0, 0)": {"ζ = 0": [0, 0, 0, 6, 32, 140, 148, 175, 190, 207, 235, 254, 257, 260, 294, 299, 320, 332, 341, 351, 376, 383, 419, 454, 454, 461, 688, 703, 739, 768, 835, 884, 1004], "ζ = 1/2*": [46, 48, 70, 103, 110, 129, 134, 175, 176, 196, 242, 249, 263, 282, 294, 295, 312, 332, 346, 351, 362, 394, 400, 427, 456, 458, 663, 694, 740, 781, 867, 872, 994], "ζ = 1": [82, 100, 106, 107, 136, 142, 153, 160, 176, 222, 226, 238, 256, 272, 273, 298, 302, 324, 341, 352, 353, 390, 405, 426, 452, 460, 603, 698, 736, 787, 881, 898, 935]}, "(0, ζ, 0)": {"ζ = 0": [0, 0, 0, 32, 38, 133, 148, 175, 190, 210, 216, 235, 255, 257, 260, 300, 320, 332, 351, 371, 376, 382, 386, 419, 454, 478, 603, 688, 729, 835, 884, 906, 923], "ζ = 1/2*": [45, 61, 83, 105, 116, 128, 152, 165, 190, 210, 216, 235, 250, 262, 271, 288, 322, 339, 345, 359, 361, 385, 392, 423, 456, 467, 603, 693, 730, 814, 881, 904, 930], "ζ = 1": [82, 100, 106, 107, 136, 142, 153, 160, 176, 222, 226, 238, 256, 272, 273, 298, 302, 324, 341, 352, 353, 390, 405, 426, 452, 460, 603, 698, 736, 787, 881, 898, 935]}, "(0, 0, ζ)": {"ζ = 0": [0, 0, 0, 6, 32, 148, 161, 178, 190, 207, 235, 250, 257, 258, 260, 299, 320, 332, 341, 351, 376, 385, 419, 436, 454, 461, 623, 688, 739, 835, 866, 884, 923], "ζ = 1/4*": [-36, 38, 52, 66, 98, 137, 161, 173, 195, 216, 233, 241, 244, 256, 274, 313, 322, 326, 332, 357, 364, 397, 412, 427, 458, 463, 623, 677, 747, 829, 863, 879, 930], "ζ = 1/2": [-48, 58, 60, 79, 146, 156, 162, 171, 191, 207, 222, 226, 236, 269, 290, 316, 319, 337, 340, 342, 358, 398, 405, 425, 456, 466, 625, 665, 757, 820, 859, 874, 935]}}, "density_of_states": {"bin_width_cm-1": 100, "percent_of_modes": [10, 17, 20, 20, 11, 0, 5, 5, 7, 3, 0], "percent_imaginary": 0.3}, "mean_frequency_cm-1": null, "zero_point_energy_meV_per_atom": null, "vibrational_entropy_J_per_K_mol_atoms": null, "isochoric_heat_capacity_J_per_K_mol_atoms": null}, "ground_state": {"method": "r²SCAN", "program": "our DFT code", "energy_above_hull_meV_per_atom": 65, "magnetic_order": "none"}, "notes_on_the_results": {"notes": ["There are imaginary modes at 1 of the 6 wavevectors that were calculated. The lowest calculated mode is 48i cm⁻¹ at q = (0, 0, 1/2). It has 49% of its kinetic energy on O, 32% on Mg and 18% on Nb. Mg moves furthest. So the crystal would distort at 0 K, unless zero-point motion prevents it. Heat can make such a structure stable, which harmonic phonons can't show.", "The sums over the modes don't count as values, since they need every mode to be real. With every imaginary mode, which is 0.3% of all, taken as a real one of the same size, the sums over the zone give a mean frequency of 371 cm⁻¹, a zero-point energy of 69.0 meV per atom, and at 298 K an entropy of 20.7 and a heat capacity of 18.8 J/(K·mol of atoms). The lowest gap in the spectrum runs from 492 to 603 cm⁻¹.", "The remaining notes are on the crystal's structure and ground state.", "Another structure of this formula, one built by analogy with a form of Mg₂V₂O₇, in space group P-1, lies 20 meV per atom below the crystal."]}, "run_times": {"this_property": ["Our DFT code, r²SCAN single point, 23 runs (11 atoms, 96 k-points): 12 to 18 s each on 4 vCPUs (AMD EPYC), summing to 5.7 min.", "Our DFT code, r²SCAN single point, 67 runs (22 atoms, 48 k-points): 6 to 15 s each on 16 vCPUs (AMD EPYC), summing to 12 min.", "Our DFT code, r²SCAN DFPT permittivity and Born charges with their ground state (11 atoms, 75 k-points, further k-points of its own for the field's response): 10 s on 16 vCPUs (AMD EPYC).", "phonopy, phonon spectrum and thermal properties from given force constants (11 atoms): 3 s on 4 vCPUs (AMD EPYC).", "phonopy, phonon density of states from given force constants (11 atoms): 2 s on 4 vCPUs (AMD EPYC).", "phonopy, phonon dispersion from given force constants (11 atoms): 2 s on 4 vCPUs (AMD EPYC).", "Together these used 3.5 vCPU-hours."]}}